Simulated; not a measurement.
{"formula": "CdTe", "space_group": "F-43m", "property": "a dopant's or impurity's charge states, levels and formation energy", "of": {"defect": "Er on Cd's site"}, "series": ["Guests on Cd's site in CdTe (F-43m)", "Er on Cd's site in different crystals"], "results": {"r²SCAN+rVV10": {"method": {"name": "r²SCAN+rVV10 supercell at one k-point, searched from several starting structures in PBEsol, corrected for its size, and set against HSE06's band edges, with the energies of the states that are stable or nearly so from a larger supercell of 128 atoms at four k-points, with the 4f electrons of Er held in the core, as many as Er³⁺ has", "program": "VASP 6.6.1 for the supercells and the alignment of the band edges, and our DFT code for the host's permittivities, gap in HSE06 and competing phases, with our own scripts for the search, the relaxations and the size correction", "known_error": "As it's run here, 16 levels of single donors were 0.12 eV from measured ones on average, or 39% of their mean depth. It gave no value for 4 more, which may be the harder ones. The tests of the method as it's run here weren't blind: the calculation, and our rules for which values count, were refined after results on those cases had been seen, though nothing was fitted to them. With earlier builds and no larger supercell, a blind test missed our pass mark on 20 donors, whose depths were 0.15 eV from measured ones on average (75% of the mean depth). Any level at which the 4f shell of Er gains or loses an electron is missing, and so is any charge that needs one. Formation energies were checked only for 8 interstitial 3d metals in Si, and were 0.43 eV (16%) from measured ones on average, and mostly too low.", "formation_energies": "They are VASP's, all raised by 0.02 eV, which is our DFT code's difference from it on single points at a charge of +1, each with its own elements. That is because VASP's PAW files here are lighter."}, "values": {"host_band_gap_in_HSE06_eV": 1.57, "stable_charges": [1, 0], "transition_levels": [{"charges": "+1/0", "rests_on": "a hydrogen-like model with r²SCAN's band mass", "above_valence_band_eV": 1.56, "below_conduction_band_eV": 0.01, "kind": "shallow donor"}], "formation_energy_with_fermi_level_at_valence_band_top_eV": {"+1": -2.55, "0": -0.99}, "formation_energy_with_fermi_level_in_mid_gap_eV": -1.76, "growth_for_these_energies": {"chemical_potentials_from_elements_at_0_K_eV": {"Er": 0.0, "Cd": 0.0}}}, "bader_charges": {"method": "Bader's partition of r²SCAN+rVV10's density in our DFT code, on VASP's structures and spins, in units of e. They are usually much smaller than formal charges.", "by_the_cell's_charge": {"+1": {"guest": 1.77, "atom_that_it_replaces": 0.61, "nearest_neighbours": [{"element": "Te", "count": 4, "mean_charge": -0.82, "in_the_perfect_crystal": -0.61}]}}}, "second_code": {"method": "Our DFT code repeated the stable states in r²SCAN+rVV10 as single points on VASP's structures and spins, with its own PAW files and its own energies of the elements. It then searched each for a lower electronic state, with the spin free and the atoms held. The structures, the band edges, any change in a larger supercell and any hydrogen-like estimate are taken from the first calculation, so those aren't checked.", "formation_energy_from_the_elements_in_mid_gap": {"VASP_eV": -1.78, "dft_eV": -1.76, "difference_as_percent": 1.2}, "search_by_charge": {"+1": "It found no state more than 0.05 eV lower."}}}, "HSE06": {"method": {"name": "HSE06 supercell at one k-point, with the atoms relaxed from where r²SCAN+rVV10 left them after a search in PBEsol, and corrected for its size, with r²SCAN+rVV10's changes of energy in a larger supercell of 128 atoms at four k-points, with the 4f electrons of Er held in the core, as many as Er³⁺ has", "program": "Our DFT code, after the semilocal runs in VASP 6.6.1, with our own scripts for the search, the relaxations and the size correction", "known_error": "As it's run here, 19 levels of single donors were 0.10 eV from measured ones on average, or 32% of their mean depth. It gave no value for 1 more, which may be the harder ones. The tests of the method as it's run here weren't blind: the calculation, and our rules for which values count, were refined after results on those cases had been seen, though nothing was fitted to them. With an earlier build of VASP, no larger supercell and the atoms held, a blind test missed our pass mark on 20 donors, whose depths were 0.13 eV from measured ones on average (59% of the mean depth). Any level at which the 4f shell of Er gains or loses an electron is missing, and so is any charge that needs one."}, "values": {"host_band_gap_eV": 1.57, "stable_charges": [1, 0], "transition_levels": [{"charges": "+1/0", "rests_on": "a hydrogen-like model with r²SCAN's band mass", "above_valence_band_eV": 1.56, "below_conduction_band_eV": 0.01, "kind": "shallow donor"}]}}, "DD-RSH-CAM": {"method": {"name": "DD-RSH-CAM supercell at one k-point, with the atoms relaxed from where r²SCAN+rVV10 left them after a search in PBEsol, and corrected for its size, with r²SCAN+rVV10's changes of energy in a larger supercell of 128 atoms at four k-points, with the 4f electrons of Er held in the core, as many as Er³⁺ has", "program": "Our DFT code, after the semilocal runs in VASP 6.6.1, with our own scripts for the search, the relaxations and the size correction", "known_error": "As it's run here, 20 levels of single donors were 0.15 eV from measured ones on average, or 50% of their mean depth, and mostly too deep. The tests of the method as it's run here weren't blind: the calculation, and our rules for which values count, were refined after results on those cases had been seen, though nothing was fitted to them. With an earlier build of VASP, no larger supercell and the atoms held, a blind test missed our pass mark on 17 donors, whose depths were 0.19 eV from measured ones on average (79% of the mean depth). Any level at which the 4f shell of Er gains or loses an electron is missing, and so is any charge that needs one."}, "values": {"host_band_gap_eV": 1.96, "stable_charges": [1, 0], "transition_levels": [{"charges": "+1/0", "rests_on": "a hydrogen-like model with r²SCAN's band mass", "above_valence_band_eV": 1.95, "below_conduction_band_eV": 0.01, "kind": "shallow donor"}]}}}, "agreement": "The functionals r²SCAN+rVV10, HSE06 and DD-RSH-CAM agree that this defect can turn positive (a donor level), and that it is stable at a charge of +1 and 0. A level counts here however deep it is, and needn't dope the crystal. The one level that can be compared is (+1/0): r²SCAN+rVV10, HSE06 and DD-RSH-CAM make it shallow by the same hydrogen-like model, and differ by under 1% of the gap. These results aren't independent: the hybrids start from r²SCAN+rVV10's structures and spins, or from each other's, and try no other charge, and r²SCAN+rVV10 takes HSE06's band edges.", "formation_energy_from_the_elements_in_mid_gap": {"about": "The guest comes from its element at 0 K, and any atom that it replaces returns to its own, so no compound limits their chemical potentials. The Fermi level is in the middle of HSE06's gap, and each method has its own lowest charge there. The elements have r²SCAN's structures and magnetic orders in each method, but for weak moments and moves worth under 0.05 eV, and any change that r²SCAN found in a larger supercell is added in each. Unless it's noted otherwise, the r²SCAN and rev-vdW-DF2 values are VASP's, shifted by our DFT code's difference from it on single points in r²SCAN. The HSE06 value comes from the same code and supercells as its levels, with no dispersion forces. The rev-vdW-DF2 value comes from single points in VASP on r²SCAN's structures and spins, at each charge within 0.5 eV of the lowest in r²SCAN. HSE06's and rev-vdW-DF2's formation energies haven't been checked against measurements. The 4f electrons of Er are held in the core, in the metal too, which may move all these values alike by some tenths of an eV.", "r²SCAN+rVV10": {"program": "VASP, shifted towards our DFT code", "charge": 1, "energy_eV": -1.76}, "HSE06": {"program": "our DFT code", "charge": 1, "energy_eV": -1.69, "by_charge_with_fermi_level_at_valence_band_top_eV": {"+1": -2.48}}, "rev-vdW-DF2": {"program": "VASP, shifted towards our DFT code", "charge": 1, "energy_eV": -1.44}, "agreement": {"on_the_sign": "they agree", "spread_eV": 0.32, "spread_as_percent_of_the_mean_size": 20}}, "explaining_quantities": {"about": "These are for the first supercell, and the charges that came out stable, except those whose energy is only an estimate. Each functional relaxes from the last one's structure, and stops once it's predicted to gain under 8 meV more (16 in r²SCAN, after its first step), so distances may be a few hundredths of an Å off its own minimum, or still the last one's. One k-point can split bonds that should be equal, by as much as 6% for a soft centre in a narrow gap, and so a splitting of that size doesn't show a real distortion. A guest's move off its site may be false too. Orbitals are Kohn–Sham ones at the supercell's one k-point, which misses the band edges, and count from that functional's own valence-band top with no correction for the cell's charge, so they aren't transition levels. The nearest atoms needn't all be bonded.", "host_band_edges_on_r²SCAN+rVV10's_structure_with_the_mean_potentials_aligned": {"r²SCAN+rVV10": {"valence_band_top_eV": 0.0, "conduction_band_bottom_eV": 1.17}, "HSE06": {"valence_band_top_eV": -0.25, "conduction_band_bottom_eV": 1.32}}, "host_static_permittivity_in_r²SCAN_principal_values": [10.4, 10.4, 10.4], "r²SCAN+rVV10": {"moments_and_shares": "within VASP's atomic spheres", "nearest_atoms_of_the_replaced_atom_Å": {"Te": [2.81, 2.82, 2.83, 2.83]}, "by_charge": {"+1": {"no_atom_moved_in_this_functional": true, "nearest_atoms_Å": {"Te": [2.91, 2.91, 2.91, 2.91]}, "guest_off_its_site_Å": 0.08, "largest_move_of_a_host_atom_Å": 0.13, "the_cell's_moment_μB": 0, "highest_filled_orbital": {"eV": -0.14, "percent_on_the_guest": 1}, "lowest_empty_orbital": {"eV": 2.08, "percent_on_the_guest": 6}}}}, "HSE06": {"moments_and_shares": "Hirshfeld's and Voronoi's, in our DFT code", "nearest_atoms_of_the_replaced_atom_Å": {"Te": [2.81, 2.82, 2.83, 2.83]}, "by_charge": {"+1": {"no_atom_moved_in_this_functional": true, "nearest_atoms_Å": {"Te": [2.91, 2.91, 2.91, 2.91]}, "guest_off_its_site_Å": 0.08, "largest_move_of_a_host_atom_Å": 0.13, "the_cell's_moment_μB": 0, "highest_filled_orbital": {"eV": -0.18, "percent_on_the_guest": 1}, "lowest_empty_orbital": {"eV": 2.52, "percent_on_the_guest": 3}}}}, "DD-RSH-CAM": {"moments_and_shares": "Hirshfeld's and Voronoi's, in our DFT code", "nearest_atoms_of_the_replaced_atom_Å": {"Te": [2.81, 2.82, 2.83, 2.83]}, "by_charge": {"+1": {"no_atom_moved_in_this_functional": true, "nearest_atoms_Å": {"Te": [2.91, 2.91, 2.91, 2.91]}, "guest_off_its_site_Å": 0.08, "largest_move_of_a_host_atom_Å": 0.13, "the_cell's_moment_μB": 0, "highest_filled_orbital": {"eV": -0.19, "percent_on_the_guest": 1}, "lowest_empty_orbital": {"eV": 2.91, "percent_on_the_guest": 4}}}}}, "structure": {"host": {"relaxed_in": "r²SCAN+rVV10", "relaxed_by": "our DFT code", "cell": {"a": 6.517}, "sites": [["Cd", "4a", 0, 0, 0], ["Te", "4c", 0.25, 0.25, 0.25]], "starting_structure": "a measured one from the Crystallography Open Database"}, "defect_in_r²SCAN+rVV10": {"supercell_vectors_Å": [[9.775, 0.0, -9.775], [0.0, 9.775, -9.775], [9.775, 9.775, 0.0]], "the_16_nearest_atoms_from_the_guest_by_charge_Å": {"+1": [["Te", -1.7, -1.62, 1.72], ["Te", 1.72, -1.62, -1.69], ["Te", 1.66, 1.73, 1.66], ["Te", -1.65, 1.75, -1.65], ["Cd", -3.29, -3.22, -0.02], ["Cd", -0.01, -3.23, -3.29], ["Cd", 3.32, -3.21, 0.06], ["Cd", 0.05, -3.22, 3.32], ["Cd", -3.28, 0.05, -3.28], ["Cd", 3.3, 0.06, 3.3], ["Cd", -3.3, 0.13, 3.32], ["Cd", 3.32, 0.14, -3.29], ["Cd", 0.05, 3.38, -3.28], ["Cd", -3.29, 3.38, 0.05], ["Cd", -0.03, 3.37, 3.3], ["Cd", 3.3, 3.38, -0.02]]}}}, "notes": {"on all the methods": ["Charges from +1 to −1 were calculated, in a supercell of 54 atoms whose images lie 13.8 Å apart. There, at one mean-value k-point, away from Γ, VASP relaxed 21 defect structures with PBEsol, and then, with r²SCAN+rVV10, the best at each charge that the defect held. A relaxation stops, often at its first step in the second functional, once it is predicted to gain under 4 meV more in the first or 8 meV in the second (16 after its first step), and that gain is counted. One that runs out of steps may have up to 50 meV left. The size correction (after Kumagai and Oba) uses a static permittivity of 10.4. Of the structures in PBEsol, 4 began from random distortions, at a charge of +1. Where PBEsol left other forms near the best there, the lowest few were relaxed in r²SCAN+rVV10 too. Last, four in PBEsol began from the best structure of a nearby charge. That stage found no clearly lower state that is counted.", "At a charge of +1, it has 4 Te at 2.91 Å, where Cd had 4 Te at 2.82 Å.", "The 4f electrons of Er are held in the core, so any band edge, level or trapping that they would bring is left out.", "Only the nearest neighbours are listed, so longer bonds may be left out.", "Every value leaves out spin–orbit coupling, which in r²SCAN+rVV10 narrows the host's gap by 0.26 eV (22%).", "The host was relaxed with its symmetry kept. On a coarser k-mesh that both codes took, VASP's gap with the supercell's PAW files differs from our DFT code's in HSE06 by −0.092 eV (−5.8%), and in DD-RSH-CAM by −0.060 eV (−3.1%). The conduction-band bottom is set by our DFT code's gap, so depths below it from VASP's cells would change by as much against VASP's own.", "DD-RSH-CAM's share of exact exchange comes from the electronic permittivity in r²SCAN, and wasn't made self-consistent. Fitted to the screening in the random-phase approximation on r²SCAN's bands, its inverse range is 1.14 Å⁻¹.", "The search can still miss a lower structure. In 91 settled defects of a random sample, twelve further random starting structures at each charge that they held lowered the least energy at some Fermi level by over 0.1 eV in 11, in r²SCAN's first supercell. The median of those falls was 0.4 eV (17% of the gap), and the largest 1.9 eV. Counting unstable charges too, 27 of 424 states fell by over 0.1 eV. This record's values include no such further random structures.", "To scale any error here, 0.1 eV is 6.3% of this crystal's gap in HSE06. The tests and other runs of ours that the methods' notes cite mostly used earlier builds of the programs."], "on r²SCAN+rVV10": ["Aligned by the mean electrostatic potential, HSE06's valence-band top lies 0.25 eV below r²SCAN+rVV10's, and its conduction-band bottom 0.15 eV above r²SCAN+rVV10's, whose gap is 1.17 eV with the supercell's settings. Unless it is said below, a deep level stays put while those edges move, so its depth changes by that edge's shift.", "With r²SCAN+rVV10, VASP also relaxed the states that are stable or nearly so in a larger supercell, of 128 atoms whose images lie 18.4 Å apart, and corrected them likewise. That changed their energies by +0.01 eV at +1. In that cell they and the perfect crystal were last relaxed with four k-points in place of one, which by itself changed their energies by up to 0.01 eV. The results include those changes, while the structures are the first cell's. Any other charge takes the change of the nearest one that was repeated. Counting from the valence-band top, the first cell alone gave (+1/0) shallow, about 0.013 eV from the conduction-band bottom by a hydrogen-like model.", "The level (+1/0) is shallow: no deeper state of its electron was found by a search that began in PBEsol, and a hydrogen-like model with a calculated band mass of 0.11 free-electron masses binds it by roughly 0.013 eV.", "With the Fermi level at the valence-band top, the formation energy is 1.53 eV at a charge of −1. By these runs that charge is never stable, and in a larger cell the defect may not keep it.", "The formation energies count from the elements at 0 K, and not from a real growth, since a compound that limits that is held out so that predictions can be checked on it. So they don't tell how readily the defect forms, and may be below zero."], "on HSE06": ["Our DFT code then relaxed the perfect cell and four of the defect's structures in HSE06, on the same lattice but without dispersion forces. The perfect cell's atoms hardly moved. The valence-band top is the perfect cell's highest level, moved by HSE06's step from its k-point to the true top, and the gap of 1.6 eV is HSE06's by our DFT code.", "At each structure's end our DFT code searched for a lower electronic state, with the net spin free. The atoms were held in that search, so it can miss a state that is lower only once they have moved. For the states that count it found none more than 0.03 eV lower.", "With r²SCAN+rVV10, VASP also relaxed the states that are stable or nearly so in a larger supercell, of 128 atoms whose images lie 18.4 Å apart, and corrected them likewise. That changed their energies by +0.01 eV at +1. In that cell they and the perfect crystal were last relaxed with four k-points in place of one, which by itself changed their energies by up to 0.01 eV. HSE06 wasn't run in that cell, and its energies at those charges are given the same changes. Any other charge takes the change of the nearest one that was repeated.", "As the Fermi level rises through the gap, the defect's charge goes from +1 to 0. (+1/0) is shallow: no deeper state of its electron was found, and a hydrogen-like model with a calculated band mass of 0.11 free-electron masses binds it by roughly 0.013 eV. No negative state was found to be stable in the gap.", "Counting from the valence-band top, the study from r²SCAN+rVV10's energies, in the same gap, has (+1/0) shallow, about 0.013 eV from the conduction-band bottom by a hydrogen-like model.", "The defect's own relaxation in HSE06 gained 0.00 eV at +1, 0.01 eV at 0 and 0.02 eV at −1.", "These further numbers aren't settled. Another state at a charge of 0 isn't counted, since some of the charge is in a band. If it is counted, then by HSE06's own states, at +1, 0 and −1, (+1/0) lies 0.76 eV inside the conduction band. The energy of so spread an electron depends on the cell. At its one k-point, the perfect crystal's lowest empty level lies 0.98 eV above the conduction-band bottom, and the electron gains up to 0.07 eV by exchange with itself.", "A shallow level's depth isn't the hybrid's own, since the model takes the mass and permittivity that the study in r²SCAN used."], "on DD-RSH-CAM": ["Our DFT code then relaxed the perfect cell and four of the defect's structures in DD-RSH-CAM, on the same lattice but without dispersion forces. The perfect cell's atoms hardly moved. The valence-band top is the perfect cell's highest level, moved by DD-RSH-CAM's step from its k-point to the true top, and the gap of 2.0 eV is DD-RSH-CAM's by our DFT code. DD-RSH-CAM's share of exact exchange falls from 100% at short range to 13% at long range, which is the inverse of the crystal's electronic permittivity, and is half way between at 0.4 Å.", "At each structure's end our DFT code searched for a lower electronic state, with the net spin free. The atoms were held in that search, so it can miss a state that is lower only once they have moved. For the states that count it found none more than 0.03 eV lower.", "With r²SCAN+rVV10, VASP also relaxed the states that are stable or nearly so in a larger supercell, of 128 atoms whose images lie 18.4 Å apart, and corrected them likewise. That changed their energies by +0.01 eV at +1. In that cell they and the perfect crystal were last relaxed with four k-points in place of one, which by itself changed their energies by up to 0.01 eV. DD-RSH-CAM wasn't run in that cell, and its energies at those charges are given the same changes. Any other charge takes the change of the nearest one that was repeated.", "As the Fermi level rises through the gap, the defect's charge goes from +1 to 0. (+1/0) is shallow: no deeper state of its electron was found, and a hydrogen-like model with a calculated band mass of 0.11 free-electron masses binds it by roughly 0.013 eV. No negative state was found to be stable in the gap (though the crossing (+1/−1) lies only 0.42 eV inside the conduction band).", "Counting from the valence-band top, the study from r²SCAN+rVV10's energies, in HSE06's gap of 1.6 eV, has (+1/0) shallow, about 0.013 eV from the conduction-band bottom by a hydrogen-like model.", "In DD-RSH-CAM some of the charge is in a band at a charge of 0, so that state is left out.", "The defect's own relaxation in DD-RSH-CAM gained 0.00 eV at +1 and 0.02 eV at −1.", "These further numbers aren't settled. A state at a charge of 0 isn't counted, since some of the charge is in a band. If it is counted, then by DD-RSH-CAM's own states, at +1, 0 and −1, (+1/0) lies 0.63 eV inside the conduction band. The energy of so spread an electron depends on the cell. At its one k-point, the perfect crystal's lowest empty level lies 0.98 eV above the conduction-band bottom, and the electron gains up to 0.20 eV by exchange with itself.", "A shallow level's depth isn't the hybrid's own, since the model takes the mass and permittivity that the study in r²SCAN used."]}, "run_times": ["HSE06 single point, with a search for lower states, in our DFT code (54 atoms): 2,124 s on 8 vCPUs (Intel Xeon).", "HSE06 relaxation, with a search for lower states, in our DFT code, 5 runs (54 atoms): 328 to 3,649 s each on 8 vCPUs (AMD EPYC, Intel Xeon).", "HSE06 band edges of the host in our DFT code (2 atoms): 10 s on 16 vCPUs (Intel Xeon).", "DD-RSH-CAM single point, with a search for lower states, in our DFT code (54 atoms): 2,608 s on 8 vCPUs (Intel Xeon).", "DD-RSH-CAM relaxation, with a search for lower states, in our DFT code, 5 runs (54 atoms): 435 to 1,324 s each on 8 vCPUs (AMD EPYC, Intel Xeon).", "DD-RSH-CAM band edges of the host in our DFT code (2 atoms): 12 s on 16 vCPUs (Intel Xeon).", "HSE06 single point of a reference in our DFT code, 2 runs (2 atoms): 21 to 38 s each on 8 vCPUs (AMD EPYC).", "r²SCAN+rVV10 single point, with a search for lower states, in our DFT code, 2 runs (54 atoms): 122 to 252 s each on 8 vCPUs (Intel Xeon).", "r²SCAN+rVV10 single point of a reference in our DFT code, 2 runs (2 atoms): 4 to 5 s each on 8 vCPUs (AMD EPYC)."]}